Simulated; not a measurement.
{"formula": "AlP3O9", "space_group": "P2_1/c", "property": "infrared spectrum", "method": {"name": "r²SCAN, from the harmonic vibrations at Γ and the Born charges", "program": "dft", "known_error": "In our tests of r²SCAN on 200 measured infrared and Raman lines of 41 crystals, half of the frequencies were within 1.6% and nine in ten within 7%, soft ones worst, but no intensity was compared with a measurement."}, "notes": ["By symmetry, the optical modes are 39Ag + 39Bg, seen in Raman spectra alone; and 38Au + 37Bu, seen in infrared spectra alone.", "Only a few kinds of bond are examined in naming a mode's motion, so it may also stretch others.", "The lines are at their harmonic, transverse frequencies. Stability away from Γ wasn't calculated. Intensities are areas, averaged over directions and for a mole of the formula as it's written. A relative one has the largest as 100, and is null where symmetry forbids the line. Brackets give the direction of the field that is absorbed. Only the main shares of the kinetic energy are given.", "The remaining notes are on the crystal's structure and ground state.", "The gap in r²SCAN is typically 20 to 30% too narrow, by our tests."], "structure": {"cell": {"a": 6.108, "b": 15.115, "c": 8.218, "beta": 105.13}, "sites": [["Al", "4e", 0.1149, 0.1381, 0.3768], ["P", "4e", 0.1451, 0.0443, 0.718], ["P", "4e", 0.2013, 0.1627, 0.017], ["P", "4e", 0.4154, 0.6128, 0.2096], ["O", "4e", 0.0548, 0.0151, 0.3395], ["O", "4e", 0.0655, 0.1542, 0.142], ["O", "4e", 0.1497, 0.0764, 0.9024], ["O", "4e", 0.1652, 0.1216, 0.6111], ["O", "4e", 0.1746, 0.2416, 0.9076], ["O", "4e", 0.1945, 0.6581, 0.1447], ["O", "4e", 0.3743, 0.5121, 0.2536], ["O", "4e", 0.4226, 0.1148, 0.3972], ["O", "4e", 0.4656, 0.1523, 0.1084]], "relaxed_in": "r²SCAN", "starting_structure": "a measured one from the Crystallography Open Database"}, "values": {"infrared_active_lines": 75, "strongest_line_cm-1": 966, "its_intensity_km_per_mol": 1490, "total_intensity_km_per_mol": 9956, "highest_polar_longitudinal_frequency_cm-1": 1366, "lines": [{"frequency_cm-1": 66, "symmetry": "Au (∥ b)", "relative_intensity": 0, "raman_active": false, "kinetic_energy": "O 65%, P 26%", "motion": "shifts P₆O₁₈ groups"}, {"frequency_cm-1": 79, "symmetry": "Au (∥ b)", "relative_intensity": 0, "raman_active": false, "kinetic_energy": "O 62%, P 30%", "motion": "shifts P₆O₁₈ groups"}, {"frequency_cm-1": 82, "symmetry": "Bg", "relative_intensity": null, "raman_active": true, "kinetic_energy": "O 73%, P 26%", "motion": "bends P₆O₁₈ groups"}, {"frequency_cm-1": 90, "symmetry": "Ag", "relative_intensity": null, "raman_active": true, "kinetic_energy": "O 74%, P 23%", "motion": "bends P₆O₁₈ groups"}, {"frequency_cm-1": 100, "symmetry": "Bg", "relative_intensity": null, "raman_active": true, "kinetic_energy": "O 69%, P 26%"}, {"frequency_cm-1": 101, "symmetry": "Ag", "relative_intensity": null, "raman_active": true, "kinetic_energy": "O 68%, P 24%"}, {"frequency_cm-1": 105, "symmetry": "Ag", "relative_intensity": null, "raman_active": true, "kinetic_energy": "O 62%, P 30%"}, {"frequency_cm-1": 111, "symmetry": "Bu (⊥ b)", "relative_intensity": 0, "raman_active": false, "kinetic_energy": "O 82%, P 16%", "motion": "bends P₆O₁₈ groups"}, {"frequency_cm-1": 116, "symmetry": "Au (∥ b)", "relative_intensity": 0, "raman_active": false, "kinetic_energy": "O 81%, P 18%", "motion": "bends P₆O₁₈ groups"}, {"frequency_cm-1": 121, "symmetry": "Ag", "relative_intensity": null, "raman_active": true, "kinetic_energy": "O 59%, P 33%", "motion": "turns P₆O₁₈ groups"}, {"frequency_cm-1": 122, "symmetry": "Bg", "relative_intensity": null, "raman_active": true, "kinetic_energy": "O 75%, P 22%", "motion": "bends P₆O₁₈ groups"}, {"frequency_cm-1": 130, "symmetry": "Bg", "relative_intensity": null, "raman_active": true, "kinetic_energy": "O 68%, P 19%", "motion": "bends P₆O₁₈ groups"}, {"frequency_cm-1": 148, "symmetry": "Bu (⊥ b)", "relative_intensity": 0, "raman_active": false, "kinetic_energy": "O 76%, P 18%", "motion": "bends P₆O₁₈ groups"}, {"frequency_cm-1": 165, "symmetry": "Bg", "relative_intensity": null, "raman_active": true, "kinetic_energy": "O 59%, P 36%", "motion": "turns P₆O₁₈ groups"}, {"frequency_cm-1": 166, "symmetry": "Ag", "relative_intensity": null, "raman_active": true, "kinetic_energy": "O 65%, P 27%"}, {"frequency_cm-1": 178, "symmetry": "Bg", "relative_intensity": null, "raman_active": true, "kinetic_energy": "O 73%, P 25%"}, {"frequency_cm-1": 182, "symmetry": "Au (∥ b)", "relative_intensity": 0, "raman_active": false, "kinetic_energy": "O 79%, P 18%", "motion": "bends P₆O₁₈ groups"}, {"frequency_cm-1": 187, "symmetry": "Ag", "relative_intensity": null, "raman_active": true, "kinetic_energy": "O 79%, P 17%", "motion": "bends P₆O₁₈ groups"}, {"frequency_cm-1": 191, "symmetry": "Bu (⊥ b)", "relative_intensity": 0, "raman_active": false, "kinetic_energy": "O 80%, P 17%", "motion": "bends P₆O₁₈ groups"}, {"frequency_cm-1": 196, "symmetry": "Au (∥ b)", "relative_intensity": 0, "raman_active": false, "kinetic_energy": "O 74%, P 21%", "motion": "bends P₆O₁₈ groups"}, {"frequency_cm-1": 210, "symmetry": "Bu (⊥ b)", "relative_intensity": 0, "raman_active": false, "kinetic_energy": "O 69%, P 28%", "motion": "bends P₆O₁₈ groups"}, {"frequency_cm-1": 222, "symmetry": "Bg", "relative_intensity": null, "raman_active": true, "kinetic_energy": "O 71%, P 21%", "motion": "bends P₆O₁₈ groups"}, {"frequency_cm-1": 224, "symmetry": "Au (∥ b)", "relative_intensity": 0, "raman_active": false, "kinetic_energy": "O 80%, P 18%", "motion": "bends P₆O₁₈ groups"}, {"frequency_cm-1": 239, "symmetry": "Bu (⊥ b)", "relative_intensity": 0, "raman_active": false, "kinetic_energy": "O 69%, P 18%", "motion": "bends P₆O₁₈ groups"}, {"frequency_cm-1": 239, "symmetry": "Ag", "relative_intensity": null, "raman_active": true, "kinetic_energy": "O 72%, P 17%", "motion": "bends P₆O₁₈ groups"}, {"frequency_cm-1": 248, "symmetry": "Ag", "relative_intensity": null, "raman_active": true, "kinetic_energy": "O 84%", "motion": "bends P₆O₁₈ groups"}, {"frequency_cm-1": 251, "symmetry": "Bg", "relative_intensity": null, "raman_active": true, "kinetic_energy": "O 81%", "motion": "bends P₆O₁₈ groups"}, {"frequency_cm-1": 256, "symmetry": "Bu (⊥ b)", "relative_intensity": 1, "raman_active": false, "kinetic_energy": "O 63%, P 34%", "motion": "bends P₆O₁₈ groups"}, {"frequency_cm-1": 264, "symmetry": "Au (∥ b)", "relative_intensity": 1, "raman_active": false, "kinetic_energy": "O 70%, P 22%", "motion": "bends P₆O₁₈ groups"}, {"frequency_cm-1": 266, "symmetry": "Bg", "relative_intensity": null, "raman_active": true, "kinetic_energy": "O 75%", "motion": "bends P₆O₁₈ groups"}, {"frequency_cm-1": 267, "symmetry": "Au (∥ b)", "relative_intensity": 0, "raman_active": false, "kinetic_energy": "O 71%, P 16%", "motion": "bends P₆O₁₈ groups"}, {"frequency_cm-1": 270, "symmetry": "Bu (⊥ b)", "relative_intensity": 0, "raman_active": false, "kinetic_energy": "O 90%", "motion": "bends P₆O₁₈ groups"}, {"frequency_cm-1": 272, "symmetry": "Bu (⊥ b)", "relative_intensity": 1, "raman_active": false, "kinetic_energy": "O 74%, Al 15%", "motion": "bends P₆O₁₈ groups"}, {"frequency_cm-1": 274, "symmetry": "Ag", "relative_intensity": null, "raman_active": true, "kinetic_energy": "O 83%", "motion": "bends P₆O₁₈ groups"}, {"frequency_cm-1": 285, "symmetry": "Bg", "relative_intensity": null, "raman_active": true, "kinetic_energy": "O 85%", "motion": "bends P₆O₁₈ groups"}, {"frequency_cm-1": 286, "symmetry": "Ag", "relative_intensity": null, "raman_active": true, "kinetic_energy": "O 80%", "motion": "bends P₆O₁₈ groups"}, {"frequency_cm-1": 288, "symmetry": "Bu (⊥ b)", "relative_intensity": 0, "raman_active": false, "kinetic_energy": "O 85%", "motion": "bends P₆O₁₈ groups"}, {"frequency_cm-1": 289, "symmetry": "Au (∥ b)", "relative_intensity": 0, "raman_active": false, "kinetic_energy": "O 83%", "motion": "bends P₆O₁₈ groups"}, {"frequency_cm-1": 292, "symmetry": "Bg", "relative_intensity": null, "raman_active": true, "kinetic_energy": "O 79%, P 17%", "motion": "bends P₆O₁₈ groups"}, {"frequency_cm-1": 298, "symmetry": "Au (∥ b)", "relative_intensity": 0, "raman_active": false, "kinetic_energy": "O 95%", "motion": "bends P₆O₁₈ groups"}, {"frequency_cm-1": 299, "symmetry": "Ag", "relative_intensity": null, "raman_active": true, "kinetic_energy": "O 84%", "motion": "bends P₆O₁₈ groups"}, {"frequency_cm-1": 303, "symmetry": "Ag", "relative_intensity": null, "raman_active": true, "kinetic_energy": "O 87%", "motion": "bends P₆O₁₈ groups"}, {"frequency_cm-1": 306, "symmetry": "Bu (⊥ b)", "relative_intensity": 0, "raman_active": false, "kinetic_energy": "O 91%", "motion": "bends P₆O₁₈ groups"}, {"frequency_cm-1": 307, "symmetry": "Bg", "relative_intensity": null, "raman_active": true, "kinetic_energy": "O 81%, P 16%", "motion": "bends P₆O₁₈ groups"}, {"frequency_cm-1": 307, "symmetry": "Au (∥ b)", "relative_intensity": 0, "raman_active": false, "kinetic_energy": "O 93%", "motion": "bends P₆O₁₈ groups"}, {"frequency_cm-1": 314, "symmetry": "Au (∥ b)", "relative_intensity": 0, "raman_active": false, "kinetic_energy": "O 88%", "motion": "bends P₆O₁₈ groups"}, {"frequency_cm-1": 334, "symmetry": "Bg", "relative_intensity": null, "raman_active": true, "kinetic_energy": "O 95%", "motion": "bends P₆O₁₈ groups"}, {"frequency_cm-1": 335, "symmetry": "Bu (⊥ b)", "relative_intensity": 3, "raman_active": false, "kinetic_energy": "O 78%", "motion": "bends P₆O₁₈ groups"}, {"frequency_cm-1": 338, "symmetry": "Ag", "relative_intensity": null, "raman_active": true, "kinetic_energy": "O 87%", "motion": "bends P₆O₁₈ groups"}, {"frequency_cm-1": 342, "symmetry": "Bu (⊥ b)", "relative_intensity": 2, "raman_active": false, "kinetic_energy": "O 92%", "motion": "bends P₆O₁₈ groups"}, {"frequency_cm-1": 347, "symmetry": "Bg", "relative_intensity": null, "raman_active": true, "kinetic_energy": "O 80%", "motion": "bends P₆O₁₈ groups"}, {"frequency_cm-1": 353, "symmetry": "Au (∥ b)", "relative_intensity": 0, "raman_active": false, "kinetic_energy": "O 82%", "motion": "bends P₆O₁₈ groups"}, {"frequency_cm-1": 361, "symmetry": "Ag", "relative_intensity": null, "raman_active": true, "kinetic_energy": "O 96%", "motion": "bends P₆O₁₈ groups"}, {"frequency_cm-1": 363, "symmetry": "Bu (⊥ b)", "relative_intensity": 1, "raman_active": false, "kinetic_energy": "O 86%", "motion": "bends P₆O₁₈ groups"}, {"frequency_cm-1": 366, "symmetry": "Ag", "relative_intensity": null, "raman_active": true, "kinetic_energy": "Al 40%, O 37%, P 23%"}, {"frequency_cm-1": 368, "symmetry": "Au (∥ b)", "relative_intensity": 4, "raman_active": false, "kinetic_energy": "O 73%, Al 16%", "motion": "bends P₆O₁₈ groups"}, {"frequency_cm-1": 368, "symmetry": "Bg", "relative_intensity": null, "raman_active": true, "kinetic_energy": "O 62%, Al 25%", "motion": "bends P₆O₁₈ groups"}, {"frequency_cm-1": 372, "symmetry": "Bu (⊥ b)", "relative_intensity": 2, "raman_active": false, "kinetic_energy": "O 82%", "motion": "bends P₆O₁₈ groups"}, {"frequency_cm-1": 375, "symmetry": "Ag", "relative_intensity": null, "raman_active": true, "kinetic_energy": "O 61%, Al 27%", "motion": "bends P₆O₁₈ groups"}, {"frequency_cm-1": 376, "symmetry": "Au (∥ b)", "relative_intensity": 0, "raman_active": false, "kinetic_energy": "O 66%, Al 22%", "motion": "bends P₆O₁₈ groups"}, {"frequency_cm-1": 386, "symmetry": "Ag", "relative_intensity": null, "raman_active": true, "kinetic_energy": "O 47%, Al 33%, P 20%", "motion": "bends P₆O₁₈ groups"}, {"frequency_cm-1": 388, "symmetry": "Bg", "relative_intensity": null, "raman_active": true, "kinetic_energy": "O 46%, Al 39%", "motion": "bends P₆O₁₈ groups"}, {"frequency_cm-1": 390, "symmetry": "Au (∥ b)", "relative_intensity": 5, "raman_active": false, "kinetic_energy": "O 74%, Al 15%", "motion": "bends P₆O₁₈ groups"}, {"frequency_cm-1": 393, "symmetry": "Bu (⊥ b)", "relative_intensity": 13, "raman_active": false, "kinetic_energy": "O 61%, Al 30%", "motion": "bends P₆O₁₈ groups"}, {"frequency_cm-1": 401, "symmetry": "Bg", "relative_intensity": null, "raman_active": true, "kinetic_energy": "O 64%, Al 26%", "motion": "bends P₆O₁₈ groups"}, {"frequency_cm-1": 404, "symmetry": "Bu (⊥ b)", "relative_intensity": 17, "raman_active": false, "kinetic_energy": "O 63%, Al 30%", "motion": "bends P₆O₁₈ groups"}, {"frequency_cm-1": 415, "symmetry": "Ag", "relative_intensity": null, "raman_active": true, "kinetic_energy": "O 91%", "motion": "bends P₆O₁₈ groups"}, {"frequency_cm-1": 419, "symmetry": "Au (∥ b)", "relative_intensity": 9, "raman_active": false, "kinetic_energy": "O 45%, Al 44%"}, {"frequency_cm-1": 421, "symmetry": "Au (∥ b)", "relative_intensity": 4, "raman_active": false, "kinetic_energy": "O 60%, Al 32%", "motion": "bends P₆O₁₈ groups"}, {"frequency_cm-1": 423, "symmetry": "Bg", "relative_intensity": null, "raman_active": true, "kinetic_energy": "O 83%", "motion": "bends P₆O₁₈ groups"}, {"frequency_cm-1": 425, "symmetry": "Bu (⊥ b)", "relative_intensity": 23, "raman_active": false, "kinetic_energy": "O 51%, Al 45%"}, {"frequency_cm-1": 427, "symmetry": "Ag", "relative_intensity": null, "raman_active": true, "kinetic_energy": "O 75%, Al 18%", "motion": "bends P₆O₁₈ groups"}, {"frequency_cm-1": 441, "symmetry": "Bg", "relative_intensity": null, "raman_active": true, "kinetic_energy": "O 79%, P 16%", "motion": "bends P₆O₁₈ groups"}, {"frequency_cm-1": 454, "symmetry": "Bg", "relative_intensity": null, "raman_active": true, "kinetic_energy": "O 62%, P 34%", "motion": "bends P₆O₁₈ groups"}, {"frequency_cm-1": 461, "symmetry": "Ag", "relative_intensity": null, "raman_active": true, "kinetic_energy": "O 63%, P 33%", "motion": "bends P₆O₁₈ groups"}, {"frequency_cm-1": 483, "symmetry": "Ag", "relative_intensity": null, "raman_active": true, "kinetic_energy": "O 76%, P 20%", "motion": "bends P₆O₁₈ groups"}, {"frequency_cm-1": 484, "symmetry": "Bu (⊥ b)", "relative_intensity": 23, "raman_active": false, "kinetic_energy": "O 54%, P 42%", "motion": "bends P₆O₁₈ groups"}, {"frequency_cm-1": 494, "symmetry": "Au (∥ b)", "relative_intensity": 5, "raman_active": false, "kinetic_energy": "O 63%, P 35%", "motion": "bends P₆O₁₈ groups"}, {"frequency_cm-1": 501, "symmetry": "Au (∥ b)", "relative_intensity": 21, "raman_active": false, "kinetic_energy": "O 55%, P 34%", "motion": "bends P₆O₁₈ groups"}, {"frequency_cm-1": 506, "symmetry": "Bu (⊥ b)", "relative_intensity": 4, "raman_active": false, "kinetic_energy": "O 67%, P 23%", "motion": "bends P₆O₁₈ groups"}, {"frequency_cm-1": 514, "symmetry": "Bg", "relative_intensity": null, "raman_active": true, "kinetic_energy": "O 48%, P 37%, Al 16%", "motion": "bends P₆O₁₈ groups"}, {"frequency_cm-1": 517, "symmetry": "Au (∥ b)", "relative_intensity": 1, "raman_active": false, "kinetic_energy": "O 64%, P 27%", "motion": "bends P₆O₁₈ groups"}, {"frequency_cm-1": 525, "symmetry": "Bg", "relative_intensity": null, "raman_active": true, "kinetic_energy": "O 69%, Al 25%", "motion": "bends P₆O₁₈ groups"}, {"frequency_cm-1": 528, "symmetry": "Bu (⊥ b)", "relative_intensity": 13, "raman_active": false, "kinetic_energy": "O 49%, Al 28%, P 23%", "motion": "bends P₆O₁₈ groups"}, {"frequency_cm-1": 529, "symmetry": "Ag", "relative_intensity": null, "raman_active": true, "kinetic_energy": "O 45%, Al 39%, P 16%", "motion": "stretches Al–O"}, {"frequency_cm-1": 541, "symmetry": "Au (∥ b)", "relative_intensity": 7, "raman_active": false, "kinetic_energy": "O 64%, Al 21%", "motion": "bends P₆O₁₈ groups"}, {"frequency_cm-1": 547, "symmetry": "Bu (⊥ b)", "relative_intensity": 19, "raman_active": false, "kinetic_energy": "O 73%, P 18%", "motion": "bends P₆O₁₈ groups"}, {"frequency_cm-1": 550, "symmetry": "Ag", "relative_intensity": null, "raman_active": true, "kinetic_energy": "O 67%, P 30%", "motion": "bends P₆O₁₈ groups"}, {"frequency_cm-1": 552, "symmetry": "Bg", "relative_intensity": null, "raman_active": true, "kinetic_energy": "O 89%", "motion": "bends P₆O₁₈ groups"}, {"frequency_cm-1": 554, "symmetry": "Ag", "relative_intensity": null, "raman_active": true, "kinetic_energy": "O 93%", "motion": "bends P₆O₁₈ groups"}, {"frequency_cm-1": 566, "symmetry": "Au (∥ b)", "relative_intensity": 7, "raman_active": false, "kinetic_energy": "O 62%, P 25%", "motion": "bends P₆O₁₈ groups"}, {"frequency_cm-1": 568, "symmetry": "Bg", "relative_intensity": null, "raman_active": true, "kinetic_energy": "O 63%, P 24%", "motion": "bends P₆O₁₈ groups"}, {"frequency_cm-1": 569, "symmetry": "Bu (⊥ b)", "relative_intensity": 3, "raman_active": false, "kinetic_energy": "O 85%", "motion": "bends P₆O₁₈ groups"}, {"frequency_cm-1": 570, "symmetry": "Au (∥ b)", "relative_intensity": 4, "raman_active": false, "kinetic_energy": "O 84%", "motion": "bends P₆O₁₈ groups"}, {"frequency_cm-1": 572, "symmetry": "Bu (⊥ b)", "relative_intensity": 10, "raman_active": false, "kinetic_energy": "O 65%, P 23%", "motion": "bends P₆O₁₈ groups"}, {"frequency_cm-1": 584, "symmetry": "Ag", "relative_intensity": null, "raman_active": true, "kinetic_energy": "O 53%, P 24%, Al 23%", "motion": "bends P₆O₁₈ groups"}, {"frequency_cm-1": 587, "symmetry": "Bg", "relative_intensity": null, "raman_active": true, "kinetic_energy": "O 60%, P 24%, Al 17%", "motion": "bends P₆O₁₈ groups"}, {"frequency_cm-1": 588, "symmetry": "Au (∥ b)", "relative_intensity": 3, "raman_active": false, "kinetic_energy": "O 64%, P 21%, Al 16%", "motion": "bends P₆O₁₈ groups"}, {"frequency_cm-1": 602, "symmetry": "Bu (⊥ b)", "relative_intensity": 11, "raman_active": false, "kinetic_energy": "O 58%, P 21%, Al 21%", "motion": "bends P₆O₁₈ groups"}, {"frequency_cm-1": 618, "symmetry": "Ag", "relative_intensity": null, "raman_active": true, "kinetic_energy": "O 64%, P 27%", "motion": "bends P₆O₁₈ groups"}, {"frequency_cm-1": 628, "symmetry": "Bg", "relative_intensity": null, "raman_active": true, "kinetic_energy": "O 67%, P 21%", "motion": "bends P₆O₁₈ groups"}, {"frequency_cm-1": 642, "symmetry": "Bg", "relative_intensity": null, "raman_active": true, "kinetic_energy": "O 62%, P 23%, Al 15%", "motion": "bends P₆O₁₈ groups"}, {"frequency_cm-1": 648, "symmetry": "Ag", "relative_intensity": null, "raman_active": true, "kinetic_energy": "O 62%, P 24%", "motion": "bends P₆O₁₈ groups"}, {"frequency_cm-1": 656, "symmetry": "Bu (⊥ b)", "relative_intensity": 2, "raman_active": false, "kinetic_energy": "O 65%, P 25%", "motion": "bends P₆O₁₈ groups"}, {"frequency_cm-1": 661, "symmetry": "Au (∥ b)", "relative_intensity": 0, "raman_active": false, "kinetic_energy": "O 65%, P 23%", "motion": "bends P₆O₁₈ groups"}, {"frequency_cm-1": 703, "symmetry": "Au (∥ b)", "relative_intensity": 0, "raman_active": false, "kinetic_energy": "P 50%, O 50%", "motion": "stretches P–O symmetrically"}, {"frequency_cm-1": 711, "symmetry": "Bu (⊥ b)", "relative_intensity": 0, "raman_active": false, "kinetic_energy": "P 49%, O 48%", "motion": "stretches P–O"}, {"frequency_cm-1": 729, "symmetry": "Ag", "relative_intensity": null, "raman_active": true, "kinetic_energy": "O 54%, P 45%", "motion": "stretches P–O symmetrically"}, {"frequency_cm-1": 731, "symmetry": "Bg", "relative_intensity": null, "raman_active": true, "kinetic_energy": "O 52%, P 45%", "motion": "stretches P–O symmetrically"}, {"frequency_cm-1": 735, "symmetry": "Bu (⊥ b)", "relative_intensity": 0, "raman_active": false, "kinetic_energy": "O 54%, P 46%", "motion": "stretches P–O"}, {"frequency_cm-1": 737, "symmetry": "Au (∥ b)", "relative_intensity": 0, "raman_active": false, "kinetic_energy": "O 54%, P 45%", "motion": "stretches P–O"}, {"frequency_cm-1": 761, "symmetry": "Ag", "relative_intensity": null, "raman_active": true, "kinetic_energy": "P 60%, O 40%", "motion": "stretches P–O"}, {"frequency_cm-1": 763, "symmetry": "Bg", "relative_intensity": null, "raman_active": true, "kinetic_energy": "P 61%, O 39%", "motion": "stretches P–O"}, {"frequency_cm-1": 779, "symmetry": "Ag", "relative_intensity": null, "raman_active": true, "kinetic_energy": "P 59%, O 41%", "motion": "stretches P–O"}, {"frequency_cm-1": 781, "symmetry": "Bg", "relative_intensity": null, "raman_active": true, "kinetic_energy": "P 58%, O 41%", "motion": "stretches P–O"}, {"frequency_cm-1": 800, "symmetry": "Au (∥ b)", "relative_intensity": 5, "raman_active": false, "kinetic_energy": "P 73%, O 26%", "motion": "stretches P–O"}, {"frequency_cm-1": 803, "symmetry": "Bu (⊥ b)", "relative_intensity": 9, "raman_active": false, "kinetic_energy": "P 72%, O 28%", "motion": "stretches P–O"}, {"frequency_cm-1": 899, "symmetry": "Ag", "relative_intensity": null, "raman_active": true, "kinetic_energy": "O 85%", "motion": "stretches P–O antisymmetrically"}, {"frequency_cm-1": 899, "symmetry": "Bg", "relative_intensity": null, "raman_active": true, "kinetic_energy": "O 85%", "motion": "stretches P–O antisymmetrically"}, {"frequency_cm-1": 952, "symmetry": "Au (∥ b)", "relative_intensity": 40, "raman_active": false, "kinetic_energy": "O 81%, P 19%", "motion": "stretches P–O antisymmetrically"}, {"frequency_cm-1": 966, "symmetry": "Bu (⊥ b)", "relative_intensity": 100, "raman_active": false, "kinetic_energy": "O 80%, P 19%", "motion": "stretches P–O antisymmetrically"}, {"frequency_cm-1": 991, "symmetry": "Au (∥ b)", "relative_intensity": 34, "raman_active": false, "kinetic_energy": "O 82%, P 18%", "motion": "stretches P–O antisymmetrically"}, {"frequency_cm-1": 1026, "symmetry": "Ag", "relative_intensity": null, "raman_active": true, "kinetic_energy": "O 78%, P 22%", "motion": "stretches P–O"}, {"frequency_cm-1": 1034, "symmetry": "Bu (⊥ b)", "relative_intensity": 38, "raman_active": false, "kinetic_energy": "O 77%, P 22%", "motion": "stretches P–O"}, {"frequency_cm-1": 1035, "symmetry": "Bg", "relative_intensity": null, "raman_active": true, "kinetic_energy": "O 78%, P 22%", "motion": "stretches P–O"}, {"frequency_cm-1": 1088, "symmetry": "Bu (⊥ b)", "relative_intensity": 26, "raman_active": false, "kinetic_energy": "O 78%, P 21%", "motion": "stretches P–O"}, {"frequency_cm-1": 1091, "symmetry": "Au (∥ b)", "relative_intensity": 7, "raman_active": false, "kinetic_energy": "O 85%", "motion": "stretches P–O"}, {"frequency_cm-1": 1091, "symmetry": "Ag", "relative_intensity": null, "raman_active": true, "kinetic_energy": "O 72%, P 27%", "motion": "stretches P–O"}, {"frequency_cm-1": 1103, "symmetry": "Bg", "relative_intensity": null, "raman_active": true, "kinetic_energy": "O 72%, P 27%", "motion": "stretches P–O"}, {"frequency_cm-1": 1108, "symmetry": "Bu (⊥ b)", "relative_intensity": 0, "raman_active": false, "kinetic_energy": "O 90%", "motion": "stretches P–O symmetrically"}, {"frequency_cm-1": 1119, "symmetry": "Au (∥ b)", "relative_intensity": 2, "raman_active": false, "kinetic_energy": "O 83%, P 17%", "motion": "stretches P–O symmetrically"}, {"frequency_cm-1": 1121, "symmetry": "Ag", "relative_intensity": null, "raman_active": true, "kinetic_energy": "O 85%", "motion": "stretches P–O"}, {"frequency_cm-1": 1122, "symmetry": "Bg", "relative_intensity": null, "raman_active": true, "kinetic_energy": "O 88%", "motion": "stretches P–O"}, {"frequency_cm-1": 1142, "symmetry": "Ag", "relative_intensity": null, "raman_active": true, "kinetic_energy": "O 87%", "motion": "stretches P–O"}, {"frequency_cm-1": 1144, "symmetry": "Bg", "relative_intensity": null, "raman_active": true, "kinetic_energy": "O 83%, P 17%", "motion": "stretches P–O"}, {"frequency_cm-1": 1168, "symmetry": "Au (∥ b)", "relative_intensity": 0, "raman_active": false, "kinetic_energy": "O 76%, P 24%", "motion": "stretches P–O"}, {"frequency_cm-1": 1168, "symmetry": "Bu (⊥ b)", "relative_intensity": 13, "raman_active": false, "kinetic_energy": "O 76%, P 23%", "motion": "stretches P–O"}, {"frequency_cm-1": 1186, "symmetry": "Au (∥ b)", "relative_intensity": 1, "raman_active": false, "kinetic_energy": "O 77%, P 23%", "motion": "stretches P–O"}, {"frequency_cm-1": 1200, "symmetry": "Bu (⊥ b)", "relative_intensity": 22, "raman_active": false, "kinetic_energy": "O 76%, P 24%", "motion": "stretches P–O"}, {"frequency_cm-1": 1226, "symmetry": "Bg", "relative_intensity": null, "raman_active": true, "kinetic_energy": "O 71%, P 29%", "motion": "stretches P–O symmetrically"}, {"frequency_cm-1": 1233, "symmetry": "Ag", "relative_intensity": null, "raman_active": true, "kinetic_energy": "O 71%, P 29%", "motion": "stretches P–O"}, {"frequency_cm-1": 1241, "symmetry": "Ag", "relative_intensity": null, "raman_active": true, "kinetic_energy": "O 58%, P 42%", "motion": "stretches P–O antisymmetrically"}, {"frequency_cm-1": 1254, "symmetry": "Bg", "relative_intensity": null, "raman_active": true, "kinetic_energy": "O 58%, P 42%", "motion": "stretches P–O antisymmetrically"}, {"frequency_cm-1": 1277, "symmetry": "Au (∥ b)", "relative_intensity": 50, "raman_active": false, "kinetic_energy": "O 57%, P 43%", "motion": "stretches P–O antisymmetrically"}, {"frequency_cm-1": 1285, "symmetry": "Bu (⊥ b)", "relative_intensity": 45, "raman_active": false, "kinetic_energy": "O 57%, P 43%", "motion": "stretches P–O antisymmetrically"}, {"frequency_cm-1": 1285, "symmetry": "Au (∥ b)", "relative_intensity": 4, "raman_active": false, "kinetic_energy": "O 56%, P 44%", "motion": "stretches P–O antisymmetrically"}, {"frequency_cm-1": 1285, "symmetry": "Bu (⊥ b)", "relative_intensity": 29, "raman_active": false, "kinetic_energy": "O 57%, P 43%", "motion": "stretches P–O antisymmetrically"}, {"frequency_cm-1": 1287, "symmetry": "Bg", "relative_intensity": null, "raman_active": true, "kinetic_energy": "O 56%, P 44%", "motion": "stretches P–O antisymmetrically"}, {"frequency_cm-1": 1287, "symmetry": "Ag", "relative_intensity": null, "raman_active": true, "kinetic_energy": "O 56%, P 44%", "motion": "stretches P–O antisymmetrically"}, {"frequency_cm-1": 1301, "symmetry": "Ag", "relative_intensity": null, "raman_active": true, "kinetic_energy": "O 58%, P 41%", "motion": "stretches P–O antisymmetrically"}, {"frequency_cm-1": 1331, "symmetry": "Bu (⊥ b)", "relative_intensity": 13, "raman_active": false, "kinetic_energy": "O 58%, P 42%", "motion": "stretches P–O antisymmetrically"}, {"frequency_cm-1": 1351, "symmetry": "Au (∥ b)", "relative_intensity": 3, "raman_active": false, "kinetic_energy": "O 60%, P 40%", "motion": "stretches P–O antisymmetrically"}, {"frequency_cm-1": 1360, "symmetry": "Bg", "relative_intensity": null, "raman_active": true, "kinetic_energy": "O 59%, P 41%", "motion": "stretches P–O antisymmetrically"}]}, "ground_state": {"method": "r²SCAN", "program": "dft", "energy_above_hull_meV_per_atom": 0, "magnetic_order": "none"}, "notes_on_the_results": {"notes": ["The Born charges, as means over directions and each element's atoms, are 3.33 for Al, 3.53 for P and −1.55 for O. A line's dipole needn't follow from the mean Born charges, since their principal values run from 2.87 to 4.38 for P and from −3.46 to −0.72 for O."]}, "run_times": {"this_property": ["r²SCAN DFPT Γ-point phonons, permittivity and Born charges with their ground state (52 atoms, 12 k-points, further k-points of its own for the field's response): 3.1 min on 16 vCPUs (AMD EPYC)."]}}